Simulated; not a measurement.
{"formula": "VFeGaC", "space_group": "P-3m1", "property": "magnetic ground state among collinear orders", "method": {"name": "r²SCAN", "program": "dft", "known_error": "On metals of V to Ni other than oxides and halides in our tests, it told rightly whether a magnet has a net moment or is an antiferromagnet in 82 of 96, made strong magnets' net moments 14% too large on average, and gave moments to 13 of 22 that have no magnetic order. Its competing phases and elements may have used any of our builds. Put on one zero, their energies agreed within 0.13 meV per atom in nine of ten, but about one magnetic run in fifty ended in another state."}, "notes": ["The moments are spins alone, and a site's is that within a sphere whose radius is about 0.4 of its atom's shortest bond.", "A label such as C2 counts that element's sites, in the structure's order.", "r²SCAN puts the magnetic metals Cr, Fe and Co too low in energy beside many of their compounds, so one that has been made can seem unstable, most of all where that element is among its competing phases.", "Plain r²SCAN's moments in the antiferromagnetic metals that we tested were about right where the measured ones are large, but 1 to 2 μB too high where those are about 2 μB or less. Plain r²SCAN also gives moments, small or large, to many metals that have no magnetic order."], "caution": "Some of these results are doubtful; see the notes after them.", "values": {"magnetic_order": "antiferromagnetic", "kind_of_order_is_decided_in_this_method": true, "net_moment_μB_per_formula_unit": 0.0, "site_moments_μB": {"V": [0.23, -0.23, 0.11, -0.11], "Fe": [1.9, -1.9, 1.66, -1.66], "Ga": 0.0, "C2": [0.13, -0.13, 0.0]}, "list_of_orders": [{"order": "spins opposed in none of the Fe–Fe pairs at 2.58 Å, none at 3.87 Å and all at 10.58 Å", "energy_meV_per_magnetic_atom": -0.9}, {"order": "parallel spins", "energy_meV_per_magnetic_atom": 0}, {"order": "the ground state's order (spins opposed in 1/6 of the Fe–Fe pairs at 2.58 Å, half at 3.87 Å and 5/6 at 10.58 Å)", "energy_meV_per_magnetic_atom": 6.6}, {"order": "spins opposed in 1/3 of the Fe–Fe pairs at 2.58 Å, 2/3 at 3.87 Å and 1/3 at 10.58 Å", "energy_meV_per_magnetic_atom": 52}, {"order": "spins opposed in all of the Fe–Fe pairs at 2.58 Å, all at 3.87 Å and none at 10.58 Å", "energy_meV_per_magnetic_atom": 75}]}, "structure": {"cell": {"a": 2.889, "c": 12.434}, "sites": [["V", "2d", "1/3", "2/3", 0.0896], ["Fe", "2d", "1/3", "2/3", 0.4187], ["Ga", "2d", "1/3", "2/3", 0.742], ["C", "1a", 0, 0, 0], ["C", "1b", 0, 0, 0.5]], "relaxed_in": "r²SCAN", "starting_structure": "a calculated one from the Open Quantum Materials Database"}, "ground_state": {"method": "r²SCAN", "program": "dft", "energy_above_hull_meV_per_atom": 129}, "notes_on_the_results": {"notes": ["By their coarse meshes of k-points, the list's energies can be several meV off.", "Spins are opposed in 1/6 of the Fe–Fe pairs at 2.62 Å and in 1/3 at 2.89 Å. The spins form (012) layers 2.3 Å apart, two up and two down.", "This is the lowest state found from 17 collinear starts. The list's distances and energies, per Fe, are from rougher runs with fewer k-points, on the structure relaxed from parallel spins. With the two compared states relaxed and with the full k-points, this state lies 5.3 meV per Fe below parallel spins. The order that is lowest in the list ends 2.0 meV per Fe above this one. The list leaves out further states, from +53 up.", "In its magnetic order, a distortion shifts atoms by up to 0.03 Å, which is averaged out in the structure that is given."]}}